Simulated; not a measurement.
{"formula": "Cu2CdSiTeSe3", "space_group": "Cm", "property": "point defect", "of": {"defect": "Li on Cd's site"}, "method": {"name": "HSE06 supercell at one k-point, with the atoms held where r²SCAN left them after a search in PBEsol, and corrected for its size", "program": "VASP 6.6.1, with our DFT code for the band gap and the permittivities, and pydefect 0.10.1 for the correction", "known_error": "Only two deep acceptors' levels were checked, which were 0.06 and 0.13 eV deeper than measured."}, "notes": ["Charges from +1 to −1 were calculated, in a supercell of 48 atoms whose images lie 10.7 Å apart. There, at one mean-value k-point, away from Γ, VASP relaxed eight defect structures with PBEsol, and then, with r²SCAN, the best at each charge that the defect held. A relaxation stops, often at its first step in the second functional, once it is predicted to gain under 4 meV more in the first or 8 meV in the second, and that gain is counted. One that runs out of steps may have up to 50 meV left. The size correction (after Kumagai and Oba) uses a static permittivity of 11.2 to 12.0 by axis.", "Only the nearest neighbours are listed, so longer bonds may be left out.", "The remaining notes are on the crystal's structure and ground state.", "r²SCAN puts Cu's and Ag's filled d levels too high, so such a compound's gap is typically 0.6 to 1.1 eV too narrow, and can close."], "caution": "Some of these results are doubtful; see the notes after them.", "values": {"host_band_gap_eV": 1.37, "stable_charges": [0, -1], "transition_levels": [{"charges": "0/-1", "above_valence_band_eV": null, "below_conduction_band_eV": null}]}, "structure": {"cell": {"a": 8.287, "b": 8.237, "c": 6.878, "beta": 126.03}, "sites": [["Cu", "4b", 0, 0.2373, 0], ["Cd", "2a", 0.4943, 0, 0.4776], ["Si", "2a", 0.9767, 0, 0.4798], ["Te", "2a", 0.3524, 0, 0.7599], ["Se", "2a", 0.8913, 0, 0.7448], ["Se", "4b", 0.3576, 0.2779, 0.2237]], "relaxed_in": "r²SCAN", "starting_structure": "a calculated one from the Open Quantum Materials Database"}, "ground_state": {"method": "r²SCAN", "program": "our DFT code", "energy_above_hull_meV_per_atom": 21, "magnetic_order": "none"}, "notes_on_the_results": {"notes": ["VASP then ran HSE06 on two of the defect's structures and on the perfect cell, with the atoms held. Those are the states that were stable in r²SCAN or might become so, and the hybrid hasn't tested any other charge. The valence-band top is the perfect cell's highest level, moved by r²SCAN's step from its k-point to the true top, and the gap of 1.4 eV is HSE06's by our DFT code. These values leave out spin–orbit coupling, which narrows the ground state's gap by 0.06 eV.", "A carrier is widely spread in the hybrid. In so small a cell its exchange with itself and the size correction then make its level too deep, so that isn't settled. In our tests such acceptors came out 0.15 to 0.35 eV deeper than measured.", "As the Fermi level rises through the gap, the defect's charge goes from 0 to −1. (0/−1) isn't settled, and came out 0.19 eV above the valence-band top and 1.19 eV below the conduction-band bottom. No positive state was found to be stable in the gap.", "Counting from the valence-band top, the study from r²SCAN's energies, in the same gap, has (0/−1) shallow, about 0.058 eV from the valence-band top by a hydrogen-like model.", "At a charge of −1, it has 3 Se at 2.58 to 2.61 Å and 1 Te at 2.78 Å, where Cd had 3 Se at 2.66 to 2.69 Å and 1 Te at 2.80 Å. At a charge of 0, with one unpaired electron, it has 3 Se at 2.57 to 2.61 Å and 1 Te at 2.78 Å, where Cd had 3 Se at 2.66 to 2.69 Å and 1 Te at 2.80 Å.", "At a charge of 0 a carrier has a wide orbital, which in so small a cell gains up to 0.11 eV too much by exchange with itself, so it may be bound that much less."]}, "run_times": {"this_property": ["Our DFT code, r²SCAN single point (8 atoms, 60 k-points): 6 s on 4 vCPUs (AMD EPYC 9R45).", "Our DFT code, HSE06 single point with band energies (8 atoms, 75 k-points, bands at 3 k-points): 87 s on 16 vCPUs (Intel Xeon 6975P-C).", "Our DFT code, r²SCAN single point with band energies (8 atoms, 5×5×5 k-mesh, bands at 4 k-points): 13 s on 4 vCPUs (Intel Xeon 6975P-C).", "Our DFT code, r²SCAN DFPT Γ-point phonons, permittivity and Born charges with their ground state (8 atoms, 200 k-points, further k-points of its own for the field's response): 3.0 min on 16 vCPUs (AMD EPYC).", "pydefect, finite-size charge corrections, 8 runs: 2 to 3 s each on 4 vCPUs (AMD EPYC), summing to 17 s.", "Its runs, timed or not, include those on the perfect crystal, and the semilocal search for the defect's structures."]}}